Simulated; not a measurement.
{"formula": "CaLaPd5Ge2", "space_group": "P4/mmm", "property": "optical response and colour of a metal", "method": {"name": "r²SCAN", "program": "dft", "known_error": "In our tests on 21 metals, its reflectance near 633 nm missed the measured one by 4 percentage points in the median, but by 19 to 28 in copper, TiN and AuAl₂, and in an earlier test by 38 in VN."}, "notes": ["The spectrum is that of independent particles, without local fields or spin–orbit coupling. The free electrons' damping isn't calculated, but taken as 0.1 eV. The transitions between bands are smeared by 0.1 eV, and their lifetimes, which would smooth peaks and dips, are left out.", "A reflectance is a flat surface's at normal incidence, and the colour is that of its mirror reflection in daylight. They and ε are means over polarisations. The film is free-standing and has that mean ε, and the sunlight is AM1.5G. The sphere is far smaller than the wavelength, and a value for a range is a mean over photon energy. The dip is the lowest clear local minimum from 390 to 750 nm, and its place is only rough.", "r²SCAN misplaces the f levels of La, so the transitions from or to them are unreliable.", "The lowest plasmon is taken as the first energy at which ε₁ rises through zero with an ε₂ under 2, or under 5 if that zero is sharp. The strongest peak of energy loss can lie far higher. Over 8 eV ε₁ often grazes zero, so the plasmon can be many eV wide, and another zero could have counted. Its energy hasn't been tested against measurement."], "values": {"unscreened_plasma_energy_of_free_electrons_eV": 4.08, "least_unscreened_plasma_energy_over_polarisations_eV": 3.59, "polarisation_of_plasmon_and_onset": "across c", "lowest_plasmon_eV": 12.5, "interband_onset_eV": null, "reflectance_percent": {"450 nm": 57, "550 nm": 54, "633 nm": 52, "650 nm": 51}, "permittivity_at_633_nm": {"ε1": 0.36, "ε2": 19}, "dip_in_reflectance": {"wavelength_nm": 690, "reflectance_percent": 50}, "interband_ε2": {"0.5 eV": 47, "0.75 eV": 46, "1 eV": 31, "1.25 eV": 23, "1.5 eV": 18, "2 eV": 19, "3 eV": 8.9, "5 eV": 7.1}, "colour_CIELAB": {"L*": 79, "a*": -1, "b*": -2, "C*": 2}, "sunlight_absorbed_by_an_opaque_piece_percent": 42, "daylight_through_a_10_nm_film_percent": 24, "width_of_hyperbolic_range_eV": 0.0, "absorption_of_a_small_sphere_in_water_um2_per_um3": {"400 to 700 nm": 20, "700 to 1350 nm": 6.7}, "mean_interband_ε2_from_800_to_2500_nm": 32}, "structure": {"cell": {"a": 4.291, "c": 9.135}, "sites": [["Ca", "1a", 0, 0, 0], ["La", "1b", 0, 0, 0.5], ["Pd", "1d", 0.5, 0.5, 0.5], ["Pd", "4i", 0, 0.5, 0.2707], ["Ge", "2h", 0.5, 0.5, 0.137]], "relaxed_in": "r²SCAN", "starting_structure": "a calculated one from the Alexandria database"}, "ground_state": {"method": "r²SCAN", "program": "dft", "energy_above_hull_meV_per_atom": 40, "magnetic_order": "none"}, "notes_on_the_results": {"notes": ["The free electrons' plasma energy is 4.08 eV (4.3 across c and 3.6 along c). The plasmon is given for light polarised across c, where the crystal conducts best. That polarisation's ε₁ first rises through zero at 1.49 eV, but with an ε₂ of 20 that is too damped to count as a plasmon. The lowest zero that is sharp, or has little loss, is the plasmon at 12.50 eV.", "Up to 8 eV, the mean ε₂ of the transitions between bands has a local peak of 8.7 at 4.6 eV. For light polarised across c, the ε₂ of the transitions between bands is already over 1 at 0.3 eV, the lowest energy that is looked at, so no onset is given. A clear window, in which it stays under 1 just above the plasmon, is looked for only where the plasmon lies under 5 eV.", "At 633 nm, by axis, ε is −2.3 + 22i across c and 5.7 + 14i along c. Depending on the polarisation, it reflects 57% across c and 43% along c, a contrast of 13 points by the unrounded values.", "Between 0.5 and 5 eV, a small sphere of it in water absorbs with its most prominent peak at 3.36 eV, where its cross-section for each volume is 47 μm² per μm³ and ε is −1.0 + 5.5i for the polarisation that absorbs most. By 5 eV that cross-section has risen further, to 64. The sphere's plasmon needs ε₁ near −3.5 and a small ε₂.", "From 3.46 eV to 4.22 eV, ε₁ is negative for one polarisation and positive for another, and that is the widest of several such stretches. But to count as hyperbolic it has to be larger in size than ε₂ in both, and no such range is 0.05 eV wide. Within that stretch it comes nearest at 3.58 eV, where ε is 1.3 + 5.6i across c and −2.0 + 8.6i along c."]}, "run_times": {"this_property": ["r²SCAN single point with independent-particle optics (9 atoms, 384 k-points, 192-point k-mesh for the optics, 163 bands, k·p interpolation between the k-points): 89 s on 4 vCPUs (AMD EPYC)."]}}